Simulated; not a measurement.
{"formula": "Ba3Al(BO3)3", "space_group": "R-3", "property": "point defect", "of": {"defect": "O vacancy", "site": ["O", "18f", 0.044, 0.1422, 0.3821]}, "method": {"name": "r²SCAN supercell at one k-point, searched from several starting structures in PBEsol, corrected for its size, and set against HSE06's band edges", "program": "VASP 6.6.1, with our DFT code for the band edges and the permittivity, and pydefect 0.10.1 for the correction", "known_error": "Seven anion vacancies' levels were 0.6 eV from measured ones on average; formation energies were 0.5 eV off for Schottky and Frenkel pairs, nearly all in halides, and a like calculation of neutral oxygen vacancies was 0.8 eV off."}, "notes": ["The remaining notes are on the crystal's structure and ground state.", "The gap in r²SCAN is typically 20 to 30% too narrow, by our tests."], "caution": "Some of these results are doubtful; see the notes after them.", "values": {"host_band_gap_eV": 6.34, "stable_charges": [2, 0, -1, -2], "transition_levels": [{"charges": "+2/0", "above_valence_band_eV": 3.91, "below_conduction_band_eV": 2.43}, {"charges": "0/-1", "above_valence_band_eV": 5.63, "below_conduction_band_eV": 0.71}, {"charges": "-1/-2", "above_valence_band_eV": 6.14, "below_conduction_band_eV": 0.2}], "formation_energy_with_fermi_level_at_valence_band_top_eV": {"+2": -5.38, "+1": -1.11, "0": 2.44, "-1": 8.07, "-2": 14.21}, "formation_energy_with_fermi_level_in_mid_gap_eV": 0.96, "growth_for_these_energies": {"favours_the_defect": "most", "chemical_potentials_from_elements_at_0_K_eV": {"O": -4.45}, "in_equilibrium_with": ["solid Ba₃(BO₃)₂ from our own calculations", "solid BaB₂O₄ from our own calculations", "solid BaB₆ from the Materials Project"]}, "opposite_growth": {"chemical_potentials_from_elements_at_0_K_eV": {"O": -1.1}, "in_equilibrium_with": ["O₂ gas at 1000 K and 1 bar"], "adds_to_formation_energy_eV": 3.35}, "unpaired_electrons": {"+2": 0, "0": 0, "-1": 1, "-2": 0}, "capture_of_a_carrier": {"charge_before": 0, "captures": "hole", "zero_phonon_line_eV": 3.56, "relaxation_energy_eV": 1.54, "mean_phonon_energy_meV": 86, "huang_rhys_factor": null, "classical_barrier_to_nonradiative_capture_eV": 0.65, "emission_peak_if_radiative_eV": 2.01, "emission_width_at_300_K_eV": 0.89}}, "structure": {"cell": {"a": 12.593, "c": 9.005}, "sites": [["Ba", "18f", 0.0377, 0.4717, 0.3012], ["Al", "3a", 0, 0, 0], ["Al", "3b", 0, 0, 0.5], ["B", "18f", 0.051, 0.173, 0.2333], ["O", "18f", 0.0153, 0.2562, 0.1935], ["O", "18f", 0.0268, 0.8914, 0.1315], ["O", "18f", 0.044, 0.1422, 0.3821]], "relaxed_in": "r²SCAN", "starting_structure": "a guess, made by putting other elements into another crystal's structure, and relaxing or resizing it with learned potentials"}, "ground_state": {"method": "r²SCAN", "program": "our DFT code", "energy_above_hull_meV_per_atom": 2, "magnetic_order": "none"}, "notes_on_the_results": {"notes": ["Charges from +2 to −2 were calculated, in a supercell of 128 atoms whose images lie 12.6 Å apart. There, at one mean-value k-point, away from Γ, VASP relaxed eleven defect structures with PBEsol, and then, with r²SCAN, the best at each charge that the defect held. A relaxation stops, often at its first step in the second functional, once it is predicted to gain under 4 meV more in the first or 8 meV in the second, and that gain is counted. One that runs out of steps may have up to 50 meV left. The size correction (after Kumagai and Oba) uses a static permittivity of 10.1 to 10.5 by axis. Of three sites it is on the one that is lowest at a charge of +2, by 0.12 and 0.44 eV in PBEsol. Its other charges were started only there, and on another site its levels may differ.", "Aligned by the mean electrostatic potential, HSE06's valence-band top lies 0.86 eV below r²SCAN's, and its conduction-band bottom 0.23 eV above r²SCAN's, whose gap is 5.25 eV with the supercell's settings. Unless it is said below, a deep level stays put while those edges move, so its depth changes by that edge's shift.", "The level (+2/0) takes more than one electron at once (negative U), and there the charge +1 lies 0.35 eV higher.", "At a charge of +2, its nearest B (at first 1.39 Å away) moves about 0.6 Å outwards. At a charge of 0, its nearest B (at first 1.39 Å away) moves about 0.25 Å inwards. At a charge of −1, with one unpaired electron and 34% of the atoms' spin on one B, its nearest B (at first 1.39 Å away) moves about 0.25 Å inwards. At a charge of −2, its nearest B (at first 1.39 Å away) moves about 0.25 Å inwards.", "These energies put the crystal 2 meV per atom above its competing phases of other formulas, which is within the functional's error, so it is taken as level with them, which narrows the chemical potentials' range or fixes them.", "At a charge of 0 the defect can capture a hole from the valence-band top, which frees 3.56 eV. The atoms then move, by 5.0 amu^½ Å in mass-weighted distance, and give 1.54 eV to phonons, so the emission peaks at 2.01 eV. Of that relaxation, 0.35 eV is the correction for the cell's size, mostly for the ions' polarisation beyond it. The motion and its forces are only those within the cell. By the forces that set off that motion, the phonons' mean energy is 86 meV, and so the Huang–Rhys factor is 18. That makes the band 0.86 eV wide at half its height in the cold, and 0.89 eV at 300 K. The two states' parabolas cross 0.65 eV up, which is the classical barrier to capture without light. Any error in HSE06's gap passes into these energies. This capture is at the level (+1/0), 3.56 eV above the valence-band top and 2.79 eV below the conduction-band bottom. That isn't among the levels above, since the state at a charge of +1 misses being stable by 0.35 eV where it comes nearest. In that state, with one unpaired electron and 44% of the atoms' spin on one B and one O, its nearest B (at first 1.39 Å away) moves about 0.35 Å outwards. Stiff modes rule the phonons' mean energy, and far softer ones the atoms' motion, so that Huang–Rhys factor can't be trusted. The hole is taken from its band's edge, though by this method it first traps itself in this crystal, by 0.76 eV, which would lower the zero-phonon line by as much. In our tests in GaN, this method's emission peaks were 0.15 to 0.9 eV too low.", "That near the conduction-band bottom, and at so high a charge, (−1/−2) may not lie in the gap at all, given the error of the correction for the cell's size.", "O₂ is taken as no richer than at 1000 K and 1 bar, and all else is at 0 K. With the Fermi level less than 2.69 eV above the valence-band top its energy is below zero, so it would form until it had pushed the Fermi level back.", "The level (−1/−2) lies inside r²SCAN's own conduction band, and would leave the gap if it moved with that edge to HSE06's. By this method, the last electron at a charge of −1 and −2 is bound hardly more deeply, if at all, than one that traps itself in the perfect crystal, which gains 0.78 eV with its self-interaction avoided. So it may belong or pass to the host, and those charges may not be stable. HSE06 often makes so wide a gap too narrow, by a few tenths of an eV or, in the widest, by over 2 eV, so levels may lie further from one edge or both than is given, and one just inside the true gap may be missed. The edges' error also passes into the formation energies of charged states, and of those with a shallow or localised carrier."]}, "run_times": {"this_property": ["Our DFT code, r²SCAN single point (32 atoms, 3×3×3 k-mesh): 16 s on 4 vCPUs (AMD EPYC).", "Our DFT code, HSE06 single point with band energies (32 atoms, 3×3×3 k-mesh, bands at 1 k-point): 84 s on 16 vCPUs (AMD EPYC).", "Our DFT code, r²SCAN single point with band energies (32 atoms, 54 k-points, bands at 4 k-points): 10 s on 16 vCPUs (AMD EPYC).", "Our DFT code, r²SCAN DFPT Γ-point phonons, permittivity and Born charges with their ground state (32 atoms, 3×3×3 k-mesh, further k-points of its own for the field's response): 43 s on 16 vCPUs (AMD EPYC).", "pydefect, finite-size charge corrections, 16 runs: 2 to 3 s each on 4 vCPUs, summing to 38 s.", "Its runs, timed or not, include those on the perfect crystal, and any on an element, but not those behind its hull of competing phases."]}}